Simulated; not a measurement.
{"formula": "Co3NiP4", "space_group": "Pm", "property": "Bader charges", "method": {"name": "r²SCAN, with Bader's analysis of the density", "program": "our DFT code", "known_error": "In our tests on over 100 crystals, our DFT code's and VASP's mean charges of an element differed by 0.01 e in the median, and by about 0.3 e at most, in perchlorates, where our DFT code's match a calculation with all the electrons."}, "notes": ["A Bader charge is not an oxidation state: in a salt it's usually smaller, and in an alloy it also counts how the atoms share the space.", "Our own script averages the atoms' charges, and gives any maximum of the density on a bond between two like atoms of a non-metal or metalloid to those atoms.", "Electrons between the atoms, as in an electride, count as an atom's unless the density has a maximum there.", "The remaining notes are on the crystal's structure and ground state.", "r²SCAN puts the magnetic metals Cr, Fe and Co too low in energy beside many of their compounds, so one that has been made can seem unstable, most of all where that element is among its competing phases."], "caution": "The crystal's structure or ground state is in some doubt; see the notes after the results.", "structure": {"cell": {"a": 5.041, "b": 3.272, "c": 5.57, "beta": 90.23}, "sites": [["Co", "1a", 0, 0, 0], ["Co", "1a", 0.4968, 0, 0.9018], ["Co", "1b", 0.0022, 0.5, 0.4002], ["Ni", "1b", 0.4977, 0.5, 0.4999], ["P", "1a", 0.1868, 0, 0.6211], ["P", "1a", 0.6982, 0, 0.278], ["P", "1b", 0.3037, 0.5, 0.1162], ["P", "1b", 0.8074, 0.5, 0.7832]], "relaxed_in": "r²SCAN", "starting_structure": "a guess, made by putting other elements into another crystal's structure, and relaxing or resizing it with learned potentials"}, "values": {"mean_charges_e": {"Co": 0.26, "Ni": 0.24, "P": -0.25}, "mean_basin_volumes_Å3": {"Co": 9.4, "Ni": 9.6, "P": 13.5}}, "ground_state": {"method": "r²SCAN", "program": "our DFT code", "energy_above_hull_meV_per_atom": 51, "magnetic_order": "antiferromagnetic", "kind_of_order_is_decided_in_this_method": false}, "notes_on_the_results": {"notes": ["The remaining notes are on the crystal's structure and ground state.", "The magnetic order is undecided, since the lowest states are too close to rank with confidence. DFT often gives a metal weak moments that the real one lacks, so this one's may not be real."]}, "run_times": {"this_property": ["Our DFT code, r²SCAN single point with Bader charges (16 atoms, 504 k-points, spin-polarised): 1.8 min on 16 vCPUs (AMD EPYC)."]}}